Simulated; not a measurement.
{"material": "amorphous SiO₂/largely crystalline HfO₂ with an oxide layer of 75% Na and 25% Sn", "family": "dipole layers between amorphous silica and largely crystalline hafnia", "design": {"dopant": "Sn", "codopant": "Na", "share": 75}, "added_cations_1e14_per_cm2": {"Na": 5.44, "Sn": 1.81}, "method": "Learned potentials made this structure. NEP89 quenched the two films, and PET-MAD relaxed them, and then, with every mass set to 25 u, melted the middle of the stack at 5000 K, held it at 3200 K for 4.5 ps, cooled it to 1400 K in 9 ps and then to 100 K, and relaxed it. r²SCAN at 500 eV (PAW, Γ point, dipole correction) then relaxed it for up to 12 steps, towards 0.12 eV/Å. Atoms tagged 0 stayed where the potentials put them, and those tagged 2 moved as one body. The undoped stacks' and crystalline oxides' values were calculated beforehand in the DFT code, with the same PAW files. A threshold shift is the vacuum step of a blank, which is the same stack with a layer of HfO₂, less this stack's.", "check_against_measurements": "This method missed its check: for six elements, differences between mean shifts were 0.32 V off, where 0.25 was allowed and predicting no change gives 0.44. That supports a large change's direction, and not its size. The other quantities are unchecked. No measured shift was compared for Na. No measured shift was compared for Sn.", "limits": "There is no silicon channel, gate metal or fixed charge, and the layer was put at the interface by hand. The potentials have no explicit long-range electrostatics. PET-MAD's energies favour large dipoles more than r²SCAN's do, so it probably exaggerates differences between layers. The slab's free faces can set its gap. The melt's height is fixed by an assumed volume for each oxide, which the added thickness mostly repeats.", "note": "This is one small glass. Its step scatters from glass to glass by 0.6 to 1.2 V, depending on the layer, so only the mean of many is a prediction. A state's shares are as the DFT code divides it among the atoms, and another division would give other shares.", "zero_of_the_shifts": "The blank only adds HfO₂ to HfO₂, which should shift nothing, yet its vacuum step lies 0.26 ± 0.05 V from that of the stack with no layer, for an unknown cause. So the zero of these shifts is unsure by about that much, and those from the blank were mostly more negative than the measured ones.", "threshold_shift_of_all_cells_V": {"mean": -1.238, "standard_error": 0.077, "cells": 121, "mean_from_the_stack_with_no_layer": -0.966}, "left_out_of_the_mean_because": "the gap was under 0.2 eV", "r2SCAN": {"vacuum_step_hafnia_less_silica_eV": -0.53, "slab_gap_eV": 0.021, "highest_filled_state_shares": {"O": 0.91, "Si": 0.0, "Hf": 0.04, "Sn": 0.05, "Na": 0.0}, "lowest_empty_state_shares": {"O": 0.7, "Si": 0.02, "Hf": 0.02, "Sn": 0.25, "Na": 0.01}, "threshold_shift_V": -0.931, "largest_force_left_eV_per_angstrom": 0.075, "dopants": {"Na": {"effective_coordination_number": 4.37, "oxygen_bond_angstrom": 2.382, "share_of_its_oxygens_on_Si": 0.38, "share_of_its_oxygens_on_Hf": 0.83}, "Sn": {"effective_coordination_number": 3.88, "oxygen_bond_angstrom": 2.037, "share_of_its_oxygens_on_Si": 0.62, "share_of_its_oxygens_on_Hf": 0.38}}, "Si_O_Si_bridges": 42, "oxygens_on_one_Si": 13, "O_O_bonds": 0}, "structure_from_the_learned_potentials": {"cell_angstrom": [10.5, 10.5, 29.0], "elements": "O Si O O O O O O O O O O O Si Si Si O O Si Si O O O O Si Si O Si Si O Si O Si O O O O Si O Si Si O O O Si O O O O O Si O O O O O O O Si O Si O Si O O Si Si Si Si O O O Hf O O Hf Hf O O O O O O O O O O O O Hf O O O Hf O Hf O O O O O O Hf O Hf O O Hf Hf Hf O O Hf O O O Hf Hf O O O O Hf O Hf Hf O Hf O Hf O Hf O O Hf Hf O O O Hf O O O Hf O Sn Na Na Sn O Na Na O Na O Na O O O", "tags": "011001110001000011001101111100011001001110000010100101100001111000110011111211222221112122211112112122211122112122221122112121221122211222111212111111111111111", "positions_angstrom": [[9.02, 7.674, 6.339], [5.5, 8.597, 13.954], [3.246, 7.35, 11.025], [6.569, 7.898, 8.949], [5.704, 0.952, 7.991], [5.243, 9.005, 11.019], [5.277, 7.29, 12.948], [2.441, 1.377, 10.427], [7.184, 9.766, 6.402], [5.627, 4.313, 5.773], [6.888, 3.154, 7.658], [10.232, 3.246, 12.731], [9.786, 10.264, 6.299], [10.114, 6.482, 6.677], [3.222, 9.884, 6.619], [6.782, 3.162, 6.03], [9.744, 8.246, 12.947], [10.428, 1.767, 15.928], [4.653, 4.762, 7.039], [9.652, 3.538, 6.314], [5.595, 6.268, 10.637], [0.635, 7.344, 10.707], [3.261, 10.345, 8.171], [5.748, 2.805, 10.029], [4.566, 5.41, 17.311], [2.031, 7.817, 10.05], [2.533, 9.992, 12.411], [9.804, 7.396, 11.586], [9.175, 4.836, 8.936], [6.327, 1.685, 5.539], [5.993, 0.391, 6.467], [7.318, 10.105, 10.475], [2.461, 9.139, 13.812], [0.166, 2.249, 6.172], [3.303, 5.57, 6.614], [9.767, 5.833, 12.236], [5.41, 5.811, 8.005], [2.508, 6.942, 7.031], [1.812, 7.652, 13.771], [6.275, 2.89, 11.6], [7.751, 8.79, 9.653], [2.224, 7.022, 8.624], [3.272, 8.268, 6.539], [9.987, 6.098, 8.269], [8.67, 9.215, 6.83], [1.891, 0.118, 5.998], [8.537, 7.763, 10.658], [4.352, 3.371, 7.875], [6.917, 1.427, 11.955], [10.084, 5.055, 5.867], [0.534, 0.724, 6.702], [9.913, 4.219, 10.244], [1.067, 7.062, 6.32], [4.011, 9.064, 14.371], [7.531, 3.926, 11.688], [8.748, 9.251, 8.451], [8.274, 3.358, 5.458], [9.363, 3.619, 7.897], [5.638, 2.512, 8.464], [4.663, 0.811, 11.592], [6.07, 10.413, 11.622], [3.659, 6.059, 18.593], [0.123, 4.465, 11.704], [4.597, 10.316, 5.899], [0.81, 0.624, 8.331], [6.348, 6.304, 9.205], [3.092, 0.948, 11.922], [4.816, 7.515, 11.382], [2.168, 0.381, 9.221], [7.698, 5.417, 9.2], [2.76, 2.122, 12.948], [1.692, 4.645, 11.644], [10.194, 7.82, 17.886], [10.257, 8.717, 19.755], [7.168, 8.969, 19.893], [1.913, 0.844, 23.109], [0.116, 2.575, 18.139], [8.862, 3.34, 17.509], [3.662, 7.243, 23.541], [3.662, 10.05, 23.482], [7.16, 10.052, 23.49], [7.164, 1.993, 23.54], [3.662, 4.8, 23.487], [8.427, 6.926, 17.547], [7.131, 3.709, 19.938], [0.721, 6.311, 18.593], [8.902, 4.847, 21.533], [3.879, 8.706, 19.823], [8.911, 7.568, 21.726], [8.911, 0.846, 23.112], [5.411, 10.095, 21.528], [5.402, 2.259, 17.329], [1.803, 8.895, 17.567], [5.487, 10.208, 19.358], [6.076, 5.243, 14.936], [1.912, 6.095, 23.114], [1.662, 10.138, 14.787], [4.724, 6.873, 16.571], [8.901, 10.096, 21.528], [9.548, 9.879, 17.512], [7.16, 4.802, 23.495], [5.411, 4.846, 21.533], [5.413, 0.845, 23.113], [5.073, 9.368, 17.623], [0.796, 10.385, 16.483], [4.027, 1.011, 19.325], [3.662, 1.991, 23.539], [0.163, 3.431, 22.014], [9.971, 3.316, 14.736], [1.896, 4.927, 19.399], [1.91, 4.842, 21.531], [8.055, 3.431, 14.5], [3.664, 8.68, 22.011], [1.913, 2.316, 21.722], [5.412, 7.568, 21.728], [1.91, 10.091, 21.526], [6.946, 6.599, 16.163], [7.048, 2.868, 18.253], [0.16, 10.05, 23.479], [0.163, 7.243, 23.539], [10.357, 8.234, 15.853], [1.853, 1.213, 17.592], [0.163, 8.68, 22.01], [8.384, 6.33, 14.575], [7.162, 3.436, 22.017], [8.857, 10.224, 19.425], [7.164, 7.244, 23.542], [3.663, 3.432, 22.013], [1.725, 3.721, 17.817], [3.516, 2.486, 18.076], [0.164, 1.991, 23.539], [8.911, 6.097, 23.117], [5.414, 2.318, 21.728], [6.158, 5.146, 17.695], [7.304, 4.929, 13.486], [5.413, 6.096, 23.118], [8.912, 2.32, 21.726], [0.161, 4.801, 23.485], [10.22, 1.164, 19.424], [3.623, 8.125, 17.935], [3.494, 3.602, 19.765], [1.912, 7.565, 21.724], [7.205, 0.945, 18.96], [7.162, 8.685, 22.014], [6.509, 8.287, 15.166], [3.095, 4.151, 13.166], [8.973, 5.202, 19.324], [5.889, 6.086, 19.823], [10.473, 6.942, 14.385], [6.339, 9.769, 13.151], [1.924, 10.465, 19.472], [8.361, 9.455, 14.377], [0.337, 5.06, 14.953], [8.961, 1.988, 11.125], [1.849, 9.405, 9.898], [5.35, 3.077, 15.182], [5.32, 3.596, 12.722], [0.251, 3.753, 19.859], [3.887, 4.145, 16.674]]}, "structure_after_r2SCAN": {"cell_angstrom": [10.5, 10.5, 29.0], "elements": "O Si O O O O O O O O O O O Si Si Si O O Si Si O O O O Si Si O Si Si O Si O Si O O O O Si O Si Si O O O Si O O O O O Si O O O O O O O Si O Si O Si O O Si Si Si Si O O O Hf O O Hf Hf O O O O O O O O O O O O Hf O O O Hf O Hf O O O O O O Hf O Hf O O Hf Hf Hf O O Hf O O O Hf Hf O O O O Hf O Hf Hf O Hf O Hf O Hf O O Hf Hf O O O Hf O O O Hf O Sn Na Na Sn O Na Na O Na O Na O O O", "tags": "011001110001000011001101111100011001001110000010100101100001111000110011111211222221112122211112112122211122112122221122112121221122211222111212111111111111111", "positions_angstrom": [[9.02, 7.674, 6.339], [5.392, 8.636, 13.947], [3.218, 7.33, 11.037], [6.569, 7.898, 8.949], [5.704, 0.952, 7.991], [5.198, 9.01, 11.005], [5.231, 7.302, 12.951], [2.409, 1.39, 10.43], [7.184, 9.766, 6.402], [5.627, 4.313, 5.773], [6.888, 3.154, 7.658], [10.211, 3.289, 12.739], [9.786, 10.264, 6.299], [10.114, 6.482, 6.677], [3.222, 9.884, 6.619], [6.782, 3.162, 6.03], [9.696, 8.291, 12.924], [10.172, 1.857, 15.873], [4.653, 4.762, 7.039], [9.652, 3.538, 6.314], [5.594, 6.277, 10.647], [0.619, 7.361, 10.699], [3.261, 10.345, 8.171], [5.693, 2.795, 10.029], [4.275, 5.481, 17.272], [2.023, 7.818, 10.042], [2.352, 10.022, 12.434], [9.788, 7.428, 11.573], [9.175, 4.836, 8.936], [6.327, 1.685, 5.539], [5.993, 0.391, 6.467], [7.282, 10.115, 10.491], [2.333, 9.205, 13.862], [0.166, 2.249, 6.172], [3.303, 5.57, 6.614], [9.743, 5.868, 12.22], [5.41, 5.811, 8.005], [2.508, 6.942, 7.031], [1.706, 7.711, 13.878], [6.186, 2.907, 11.584], [7.739, 8.806, 9.648], [2.224, 7.022, 8.624], [3.272, 8.268, 6.539], [9.987, 6.098, 8.269], [8.67, 9.215, 6.83], [1.891, 0.118, 5.998], [8.516, 7.774, 10.652], [4.352, 3.371, 7.875], [6.815, 1.456, 11.978], [10.084, 5.055, 5.867], [0.534, 0.724, 6.702], [9.899, 4.22, 10.256], [1.067, 7.062, 6.32], [3.912, 9.14, 14.311], [7.394, 3.977, 11.724], [8.748, 9.251, 8.451], [8.274, 3.358, 5.458], [9.363, 3.619, 7.897], [5.638, 2.512, 8.464], [4.58, 0.772, 11.638], [6.019, 10.407, 11.625], [3.34, 6.103, 18.519], [0.068, 4.504, 11.715], [4.597, 10.316, 5.899], [0.81, 0.624, 8.331], [6.348, 6.304, 9.205], [3.009, 0.913, 11.918], [4.789, 7.522, 11.371], [2.168, 0.381, 9.221], [7.698, 5.417, 9.2], [2.658, 2.103, 12.953], [1.67, 4.67, 11.61], [9.903, 7.958, 17.888], [9.878, 8.842, 19.74], [6.786, 9.094, 19.871], [1.518, 0.992, 23.091], [-0.238, 2.672, 18.163], [8.52, 3.423, 17.493], [3.267, 7.391, 23.522], [3.267, 10.198, 23.463], [6.766, 10.2, 23.471], [6.769, 2.141, 23.521], [3.268, 4.948, 23.468], [8.158, 6.98, 17.54], [6.771, 3.826, 19.92], [0.477, 6.48, 18.566], [8.508, 4.995, 21.515], [3.509, 8.788, 19.789], [8.517, 7.716, 21.707], [8.517, 0.994, 23.093], [5.016, 10.243, 21.509], [5.013, 2.383, 17.315], [1.473, 8.988, 17.56], [5.124, 10.29, 19.321], [5.897, 5.242, 14.909], [1.518, 6.243, 23.095], [1.571, 10.215, 14.852], [4.498, 6.931, 16.546], [8.507, 10.244, 21.509], [9.25, 10.013, 17.496], [6.766, 4.951, 23.476], [5.017, 4.995, 21.514], [5.019, 0.993, 23.094], [4.682, 9.467, 17.581], [0.506, 10.492, 16.449], [3.662, 1.113, 19.306], [3.268, 2.139, 23.521], [-0.232, 3.579, 21.995], [9.821, 3.424, 14.726], [1.549, 5.038, 19.386], [1.515, 4.99, 21.512], [7.934, 3.571, 14.427], [3.27, 8.829, 21.992], [1.518, 2.464, 21.703], [5.018, 7.716, 21.709], [1.515, 10.239, 21.508], [6.705, 6.629, 16.18], [6.71, 3.009, 18.244], [-0.234, 10.198, 23.46], [-0.231, 7.391, 23.521], [10.06, 8.385, 15.82], [1.477, 1.306, 17.636], [-0.232, 8.828, 21.991], [8.208, 6.435, 14.542], [6.768, 3.584, 21.998], [8.481, 10.355, 19.395], [6.769, 7.392, 23.523], [3.268, 3.58, 21.995], [1.39, 3.834, 17.786], [3.122, 2.569, 18.092], [-0.23, 2.14, 23.52], [8.516, 6.245, 23.098], [5.02, 2.466, 21.709], [5.855, 5.154, 17.668], [7.149, 5.088, 13.467], [5.019, 6.244, 23.099], [8.518, 2.468, 21.707], [-0.233, 4.949, 23.466], [9.818, 1.303, 19.46], [3.276, 8.193, 17.918], [3.132, 3.711, 19.752], [1.518, 7.713, 21.705], [6.808, 1.058, 18.887], [6.767, 8.833, 21.995], [6.33, 8.327, 15.209], [3.054, 4.054, 12.966], [8.63, 5.346, 19.304], [5.581, 6.206, 19.809], [10.346, 7.041, 14.425], [6.289, 9.762, 13.148], [1.542, 10.502, 19.444], [8.237, 9.357, 14.469], [0.209, 5.162, 14.946], [8.924, 1.962, 11.199], [1.871, 9.41, 9.913], [5.213, 3.062, 15.16], [5.094, 3.635, 12.607], [-0.119, 3.904, 19.818], [3.626, 4.19, 16.576]]}, "run_times": ["melt and quench of 2 cells with the learned potential PET-MAD, 64 runs (159 atoms): 3,221 to 5,228 s each on 4 vCPUs (AMD EPYC, Intel Xeon).", "r²SCAN relaxation, 124 runs (159 atoms): 97 to 925 s each on 16 vCPUs (AMD EPYC, Intel Xeon).", "HSE06 single point, 4 runs (159 atoms): 355 to 766 s each on 16 vCPUs (AMD EPYC, Intel Xeon)."]}